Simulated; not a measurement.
{"material": "amorphous C₉₄H₆ at 2.896 g/cm³", "family": "covalent amorphous films", "design": {"base": "C", "second": "H", "second_percent": 6, "third": null, "third_percent": 0, "fourth": null, "fourth_percent": 0, "packing": 86}, "nominal_atomic_percent": {"C": 94.0, "H": 6.0}, "method": "Learned potentials (NEPs) cooled 6 melts of about 102 atoms (starting temperature 4000 K) at 35 to 560 K/ps, at the design's density. Of several coolings of each, the amorphous one of lowest energy was annealed by the learned potential PET-MAD. The amorphous ones were 6 from NEP89. r²SCAN+rVV10 then relaxed each glass's atoms at 0 K. Springs hindered gas molecules from forming while it was hot, and where there is Si they also hinder any O from bonding to C or H. The density is an input. So fast a quench leaves far more dangling bonds than a real film has, and the composition may really crystallise or unmix. VASP then calculated the cells in r²SCAN+rVV10 at one k-point, without spin. A cell counts as relaxed if no force is over 0.15 eV/Å. A learned potential proposes how the ions follow a strain or a field, and directions in which it slides are pinned. That can leave one cell's modulus a fifth too high. The moduli are Voigt's averages, an upper bound. Neighbours are counted within 0.4 Å of the sum of their covalent radii but not across four-membered rings, and their means are over the atoms other than hydrogen. The mean bond length averages each kind of bond's median, and leaves out bonds to hydrogen. The formation energy is from the elements' crystals and molecules, whose runs had their own cutoff and k-meshes, with no correction. The electrons' responses are plain r²SCAN's. The spectrum is of independent electrons on a finer mesh, with the empty bands raised by HSE06's shift. The index is at 633 nm, from ε∞ in a finite field, with that spectrum's dispersion. A defect's absorption can pull a cell's index below √ε∞.", "check_against_measurements": {"summary": "Against measurements on deposited films, at their measured densities, this method's mean error, and its root-mean-square error in a change, were: Young's modulus 15% high and 31% (9 cases, and 4 with no value); index 31% high and 76% (10 cases, and 7 with no value); dielectric constant κ 4% low and 23% (13 cases, and 1 with no value). Over amorphous materials of all sorts, they were 1% high and 2% for 50 bond lengths, and 1% high and 13% for 53 coordination numbers. The index did no better than predicting no change. No formation energy or thermal conductivity was compared.", "properties": {"Young's modulus": {"bar": "missed, with an error in a change of 31%, against a bar of 22% and 143% for predicting no change", "least_change_taken_as_resolved": "37%"}, "dielectric constant κ": {"bar": "missed, with an error in a change of 23%, against a bar of 15% and 40% for predicting no change", "least_change_taken_as_resolved": "27%"}, "mean bond length": {"bar": "missed, with an error in a change of 2.7% among films, against a bar of 2% and 22% for predicting no change", "least_change_taken_as_resolved": "4%"}, "mean coordination number": {"bar": "missed, with an error in a change of 13% (15% among films), against a bar of 10% and 69% for predicting no change", "least_change_taken_as_resolved": "17%"}}, "failed": {"refractive index": "an error in a change of 76%, against a bar of 3.5% and 18% for predicting no change"}}, "density_g_per_cm3": {"mean": 2.896, "standard_error": 0.0, "cells": 6}, "youngs_modulus_gpa": {"mean": 598.275, "standard_error": 5.367, "cells": 6}, "mean_coordination": {"mean": 3.602, "standard_error": 0.025, "cells": 6}, "mean_bond_length_angstrom": {"mean": 1.513, "standard_error": 0.006, "cells": 6}, "formation_energy_ev_per_atom": {"mean": 0.573, "standard_error": 0.01, "cells": 6}, "pressure_gpa": {"mean": 6.42, "standard_error": 1.781, "cells": 6}, "reuss_lower_bound_on_youngs_modulus_gpa": 570.679, "neighbours": {"C": {"C": {"number": 3.54, "median_distance_angstrom": 1.513}, "H": {"number": 0.062, "median_distance_angstrom": 1.083}}, "H": {"C": {"number": 1.0, "median_distance_angstrom": 1.083}}}, "notes_on_the_results": {"remarks": ["Cell 1 gave no response to a field. Its gap in r²SCAN is under 0.25 eV, which is too narrow for a finite field.", "Cell 2 gave no response to a field. Its gap in r²SCAN is under 0.25 eV, which is too narrow for a finite field.", "Cell 3 gave no response to a field. Its gap in r²SCAN is under 0.25 eV, which is too narrow for a finite field.", "Cell 4 gave no response to a field. Its gap in r²SCAN is under 0.25 eV, which is too narrow for a finite field.", "HSE06's highest filled and lowest empty levels at Γ, which may be a defect's, lie 0.37, 0.62, 0.33, 0.57 eV apart in the cells. It puts the six levels on each side of the gap 0.64 eV further apart, on average, than r²SCAN does."]}, "run_times": ["melt and quenches on learned NEPs in LAMMPS, and an anneal on PET-MAD-S 1.6, 6 runs (102 to 103 atoms): 7,779 to 8,349 s each on 4 vCPUs (AMD EPYC).", "r²SCAN+rVV10 relaxation in VASP, 6 runs (102 to 103 atoms): 269 to 588 s each on 16 vCPUs (AMD EPYC, Intel Xeon).", "a step, with no result, 4 runs: 28 to 49 s each on 16 vCPUs (AMD EPYC, Intel Xeon).", "r²SCAN+rVV10 elastic constants in VASP, 6 runs (102 to 103 atoms): 452 to 899 s each on 16 vCPUs (AMD EPYC).", "HSE06 levels in VASP, 4 runs (102 to 103 atoms): 66 to 415 s each on 16 vCPUs (AMD EPYC).", "r²SCAN optical spectrum in VASP, 4 runs (102 to 103 atoms): 176 to 374 s each on 16 vCPUs (AMD EPYC, Intel Xeon)."]}